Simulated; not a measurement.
{"formula": "RbAgO", "space_group": "I4/mmm", "property": "band gap", "method": {"name": "HSE06, without phonons or spin–orbit coupling, but for the values that name the coupling", "program": "dft", "known_error": "In our tests on 80 compounds of Cu or Ag, HSE06 missed the measured gap by 0.35 eV on average, and was usually too narrow."}, "notes": ["Coordinates of k are in the reciprocal axes of the conventional cell."], "structure": {"cell": {"a": 10.043, "c": 5.794}, "sites": [["Rb", "8i", 0.3144, 0, 0], ["Ag", "8h", 0.3549, 0.3549, 0], ["O", "8j", 0.2111, 0.5, 0]], "relaxed_in": "r²SCAN", "starting_structure": "a measured one from the Crystallography Open Database"}, "values": {"band_gap_eV": 2.85, "gap_type": "direct", "valence_top_at": "Γ", "conduction_bottom_at": "Γ", "least_direct_gap_eV": 2.85, "band_gap_with_spin_orbit_eV": 2.85}, "ground_state": {"method": "r²SCAN", "program": "dft", "energy_above_hull_meV_per_atom": 0, "band_gap_eV": 1.85, "magnetic_order": "none"}, "notes_on_the_results": {"notes": ["The valence bands are as high at the zone-boundary point k = (0.5, 0.5, 0), to within 0.01 eV.", "Spin–orbit coupling doesn't change the gap in r²SCAN on this structure, and so is taken not to change HSE06's."]}, "run_times": {"this_property": ["HSE06 single point with band energies (12 atoms, 45 k-points, bands at 4 k-points): 29 s on 16 vCPUs (AMD EPYC).", "r²SCAN+SOC single point with band energies (12 atoms, 32 k-points, with a search for the band edges over many further k-points): 9 s on 16 vCPUs (AMD EPYC).", "Together these used 10 vCPU-minutes.", "Of these, the runs added for a study of the band edges with spin–orbit coupling (methods run: r²SCAN+SOC) used 2.4 vCPU-minutes.", "A calculation may also rest on runs that weren't added for it."]}}